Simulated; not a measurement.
{"formula": "Bi3InTe6", "space_group": "R3m", "property": "surface energy and band edges", "of": {"face": "(0 0 0 1)", "terminations": ["Te, with Bi at 1.74 Å, Te at 3.78 Å, Bi at 5.86 Å, Te at 7.58 Å and Te at 10.61 Å beneath it as cut", "Te, with Bi at 1.73 Å, Te at 3.79 Å and In at 5.70 Å beneath it as cut"]}, "method": {"name": "r²SCAN+rVV10 on a slab", "program": "dft"}, "notes": ["The cut breaks no bond between nearest neighbours.", "The slab's two sides differ, so its energy and stress are their means, and any pair of numbers is in the order of the terminations.", "The slab is bare and stoichiometric. A learned potential (PET-OMat) chose its cut.", "The values leave out spin–orbit coupling.", "The remaining notes are on the crystal's structure and ground state.", "Without spin–orbit coupling, the gap in r²SCAN+rVV10 of a compound of Pb, Bi or Po can be far wider than the real one, as it is in PbTe and Bi₂Te₃.", "With spin–orbit coupling a gap in r²SCAN+rVV10 is usually too narrow, so it needn't be nearer the real one than the gap without."], "caution": "Some of these results are doubtful; see the notes after them.", "values": {"mean_surface_energy_J_per_m2": null, "ionisation_energy_eV": null, "electron_affinity_eV": null}, "structure": {"cell": {"a": 4.355, "c": 62.169}, "sites": [["Bi", "3a", 0, 0, 0], ["Bi", "3a", 0, 0, 0.1032], ["Bi", "3a", 0, 0, 0.5028], ["In", "3a", 0, 0, 0.6027], ["Te", "3a", 0, 0, 0.1972], ["Te", "3a", 0, 0, 0.3001], ["Te", "3a", 0, 0, 0.4086], ["Te", "3a", 0, 0, 0.6944], ["Te", "3a", 0, 0, 0.8028], ["Te", "3a", 0, 0, 0.9127]], "relaxed_in": "r²SCAN+rVV10", "starting_structure": "a calculated one, made by putting other elements into a structure from the Materials Project or the Crystallography Open Database and relaxing it with the learned potential PET-OMat", "slab": {"atoms": 20, "thickness_A": 41.4, "surface_cell": {"a": 4.36, "b": 4.36, "gamma": 120.0}}}, "ground_state": {"method": "r²SCAN+rVV10", "program": "dft", "energy_above_hull_meV_per_atom": 11, "magnetic_order": "none"}, "notes_on_the_results": {"notes": ["As cut, the slab seems to have an electric field inside, from a polar cut or from charge that passes between its sides, and it wasn't relaxed. Another termination of this face needn't have one. Such a field tilts a slab's levels, and makes its energy depend on its thickness. So its figures are unreliable, and none is given as a value."], "on_the_method": {"known_error": "None applies, since it gives no value."}}, "run_times": {"this_property": ["The learned potential PET-OMat, first guess at the structure, which DFT may not use (10 atoms): 15 s on 4 vCPUs (AMD EPYC).", "The learned potential PET-OMat, screening and relaxations of candidate slabs (at most 128 atoms, 14 faces): 4.7 min on 16 vCPUs (Intel Xeon).", "r²SCAN+rVV10 single point, 2 runs (20 atoms, 49 k-points, cell with vacuum): 14 to 22 s each on 16 vCPUs (AMD EPYC).", "r²SCAN+rVV10 single point (10 atoms, 98 k-points): 31 s on 4 vCPUs (AMD EPYC).", "r²SCAN+rVV10 single point with band energies, 2 runs (10 atoms, bands at 1 k-point): 14 s (49 k-points) and 16 s (64 k-points) on 4 vCPUs (AMD EPYC).", "HSE06 single point with band energies, 2 runs (10 atoms, 49 k-points): 39 s (bands at 3 k-points) and 61 s (bands at 7 k-points) on 16 vCPUs (AMD EPYC).", "Together these used 1.9 vCPU-hours.", "These runs were for 2 cuts of its faces together."]}}